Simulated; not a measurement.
{"formula": "Ti2Rh2SbAs", "space_group": "Pm", "property": "spin–orbit splittings at the band edges", "method": {"name": "r²SCAN with spin–orbit coupling", "program": "dft", "known_error": "In our tests on 11 semiconductors with no atom heavier than tellurium, r²SCAN's split-off energies were typically 5% under the measured ones (in Carrier and Wei, arXiv:cond-mat/0403409), while its gaps are usually too narrow, and its spin splittings have had only one test against measurement (Sakano et al., arXiv:1205.3005)."}, "notes": ["The bands, and so the gap, were made self-consistent with spin–orbit coupling, with no atom moved.", "Coordinates of k are in the reciprocal axes of the conventional cell."], "caution": "The crystal's structure or ground state is in some doubt; see the notes after the results.", "values": {"r²SCAN_gap_without_the_coupling_eV": 0.95, "r²SCAN_gap_with_the_coupling_eV": 0.91, "valence_top_at": "Γ", "conduction_bottom_at": "zone-boundary point k = (0, 0.5, 0)", "valence_split_off_energy_eV": 0.14, "valence_spin_splitting_meV": 0, "valence_spin_splitting_coefficient_α_eV_Å": "under 0.05", "conduction_spin_splitting_meV": 0, "conduction_spin_splitting_coefficient_α_eV_Å": "under 0.05"}, "structure": {"cell": {"a": 10.365, "b": 4.228, "c": 10.377, "beta": 109.5}, "sites": [["Ti", "1a", 0, 0, 0], ["Ti", "1a", 0.242, 0, 0.7521], ["Ti", "1a", 0.4932, 0, 0.4865], ["Ti", "1a", 0.7484, 0, 0.2462], ["Ti", "1b", 0.1203, 0.5, 0.363], ["Ti", "1b", 0.3678, 0.5, 0.1224], ["Ti", "1b", 0.6268, 0.5, 0.8768], ["Ti", "1b", 0.8684, 0.5, 0.6208], ["Rh", "1a", 0.2417, 0, 0.9986], ["Rh", "1a", 0.4967, 0, 0.7472], ["Rh", "1a", 0.7386, 0, 0.4892], ["Rh", "1a", 0.9984, 0, 0.2416], ["Rh", "1b", 0.1186, 0.5, 0.6287], ["Rh", "1b", 0.3684, 0.5, 0.3623], ["Rh", "1b", 0.6286, 0.5, 0.1279], ["Rh", "1b", 0.8779, 0.5, 0.8781], ["Sb", "1a", 0.4963, 0, 0.9988], ["Sb", "1a", 0.7474, 0, 0.7461], ["Sb", "1a", 0.9955, 0, 0.4949], ["Sb", "1b", 0.3691, 0.5, 0.6189], ["As", "1a", 0.2455, 0, 0.2447], ["As", "1b", 0.1212, 0.5, 0.8745], ["As", "1b", 0.6196, 0.5, 0.3692], ["As", "1b", 0.8733, 0.5, 0.1222]], "relaxed_in": "r²SCAN", "starting_structure": "a calculated one from the Open Quantum Materials Database"}, "ground_state": {"method": "r²SCAN", "program": "dft", "energy_above_hull_meV_per_atom": 18, "magnetic_order": "none"}, "notes_on_the_results": {"notes": ["Without the coupling, the valence edge at Γ has three levels within 14 meV. With it, the second pair of levels there lies 9.1 meV lower than the first, and the third 146 meV lower. That fits one threefold level which the crystal field has split, with a split-off energy of 141 meV, though the levels' orbitals weren't examined.", "Without the coupling, the conduction edge isn't a threefold level that lies clear of the other bands, so it gets no split-off energy.", "Spins at the valence edge: the band's two branches lie within 1 meV of each other. Near Γ they have no splitting that is linear in k, or one with a coefficient under 0.05 eV Å. The fit gives about 0.020, which is too small to be resolved here.", "Spins at the conduction edge: the band's two branches lie within 1 meV of each other. Near the zone-boundary point k = (0, 0.5, 0) they have no splitting that is linear in k, or one with a coefficient under 0.05 eV Å. The fit gives about 0.009, which is too small to be resolved here.", "The remaining notes are on the crystal's structure and ground state.", "Without spin–orbit coupling, a narrow gap in r²SCAN of a compound of Sb, Te, Hg or Tl can be too wide as well as too narrow."]}, "run_times": {"this_property": ["r²SCAN+SOC single point with band energies (24 atoms, 40 k-points, with a search for the band edges over many further k-points): 4.7 min on 16 vCPUs (AMD EPYC)."]}}